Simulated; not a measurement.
{"formula": "Co2Zn3Si", "space_group": "Fd-3m", "property": "magnetic moments under pressure", "method": {"name": "r²SCAN, from cells of slightly less and more volume with the shape and atoms relaxed, at 0 K", "program": "dft", "known_error": "In our tests of r²SCAN on three strongly magnetic metals, the net moment's fall with pressure was within 12% of the measured one in two of them, but three times too small in YFe₂, and in 29 crystals whose d ln m/d ln V was 1 or more, another meta-GGA found no magnetic order in half, and typically differed by a factor of two in the rest."}, "notes": ["The remaining notes are on the crystal's structure and ground state.", "r²SCAN puts the magnetic metals Cr, Fe and Co too low in energy beside many of their compounds, so one that has been made can seem unstable, most of all where that element is among its competing phases.", "r²SCAN can give a metal moments that are too large, or that the real one lacks, and can choose the wrong order."], "structure": {"origin_choice": 2, "cell": {"a": 10.553}, "sites": [["Co", "32e", 0.2099, 0.2099, 0.2099], ["Zn", "48f", 0.437, 0.125, 0.125], ["Si", "16c", 0, 0, 0]], "relaxed_in": "r²SCAN", "starting_structure": "a guess, made by putting other elements into another crystal's structure, and relaxing or resizing it with learned potentials"}, "values": {"log_moment_slope_with_log_volume": 3.47, "hydrostatic_bulk_modulus_GPa": 154}, "ground_state": {"method": "r²SCAN", "program": "dft", "energy_above_hull_meV_per_atom": 8, "magnetic_order": "antiferromagnetic"}, "notes_on_the_results": {"notes": ["With 2% less and more volume (steps of 0.02 in ln V), and the shape and atoms relaxed, in the same magnetic order, the pressure changes by +3.24 and −2.93 GPa, which is a bulk modulus of 154 GPa.", "The integral of the spin density's size, which is 0.27 μB per atom, changes by −6.96% when squeezed and by +6.91% when stretched, so d ln m/d ln V is 3.47."]}, "run_times": {"this_property": ["r²SCAN relaxation in a fixed cell, 3 runs (24 atoms, 7×7×7 k-mesh, spin-polarised): from 41 s (1 step) to 96 s (3 steps) on 16 vCPUs (Intel Xeon), summing to 3.6 min."]}}